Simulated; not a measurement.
{"title": "the first reaction of H₂O₂ near the C–C back bond of (*C)₂(*CH)CH, on diamond(100)-(2×1), with one H on each dimer atom", "sort": "an etchant's first reaction at a bond", "process": "chemical etching, by neutral molecules or atoms in a vacuum, with no ions, light or solvent", "equation": "the surface + H₂O₂(g) → H₂O (near the surface, with no covalent bond to it) + O (on a further C128 and a further H160), with the surface's C128–H160 parted", "notation": "A star marks an atom that is bound to the rest of the solid, a dot a dangling bond, and (g) one molecule or atom in the gas.", "surface": "diamond(100)-(2×1), with one H on each dimer atom.", "molecules": ["H₂O₂, hydrogen peroxide"], "method": {"slab": "The slab was cut from the bulk crystal, with 8 atomic layers and a back of H-ended dimers. The lowest 3 layers and their H are held. For this record DFT relaxed all but the 64 held atoms of the slab's 160 (C₁₂₈H₃₂), in a periodic cell of 10.06 by 10.06 Å at 90° (1.01 nm²) that is 25 Å high.", "dft": "Plane-wave PAW DFT, with a cutoff of 540 eV (around which the plane waves fade out), a 2×2 mesh of k-points shifted from Γ by 0.5 and 0.5 of a step, Gaussian smearing of 0.01 eV and a dipole correction. Each gas is one molecule in a box, at the same cutoff. Structures were converged on r²SCAN+rVV10's own forces, to 0.03 eV/Å unless a doubt says otherwise, by our optimiser, in which a learned potential only chooses the next point. Each energy is then a single point with a search for lower electronic states, magnetic ones included. The values in HSE06-D3(BJ), rev-vdW-DF2, RPBE and ωB97M-V are such single points on r²SCAN+rVV10's structures, and not those methods' own minima or saddles. RPBE has no dispersion term, so can put a state that dispersion binds, as it does a large adsorbed molecule, far too high.", "search": "Paths were searched with the potential PET-MAD (PET-MAD-S 1.6, learned from r²SCAN without spin), with D3(BJ) added. From 5 choices of reacting atoms it relaxed 110 poses with the bonds half made, tried to climb from 16 of them to saddles, and drove the bonds from 10 other starts, and found 4 paths, repeats included. The choices were of these sorts: end on; side on. 2 of the lowest paths were then tried in DFT. The record gives one that runs downhill from the gas if there is one, and otherwise the lowest, preferring those without side reactions. Each saddle has a negative curvature in DFT, and was followed down on both sides. A lower path, or another reaction altogether, may exist. Any barrier between the gas and the path's start wasn't searched for in DFT. Beside those counts, a second search from 36 new starts, with another learned potential, offered DFT no further path. Paths that begin after some other reaction were refused.", "clusters": "A value “on a cluster” is the slab's in ωB97M-V, plus the named method's less ωB97M-V's on C9H18O2, which is cut from each structure around the reacting atoms, with H on its 12 cut bonds. A gas is its own cluster. Those runs are the DFT code's, all-electron and scalar-relativistic, with the functionals in x2c-TZVPPall with added diffuse functions, and with no counterpoise correction. CCSD(T) is on restricted Hartree–Fock orbitals, with a frozen core and frozen natural orbitals, in x2c-TZVPPall, and MP2 adds the step to x2c-QZVPPall with diffuse functions, without extrapolating. Whatever the cluster leaves out, such as most of a molecule's binding by dispersion, stays the hybrid's. As a test of the cut, the change from r²SCAN+rVV10 to ωB97M-V in the reaction energy differs by 0.01 eV between cluster and slab, or 0% of that value.", "zero_point_terms": "They are harmonic, from the vibrations of 12 atoms at and around the reacting bonds, with all the others held.", "warnings": "The optimiser's points go through the program's interface for dynamics, which can warn of a trajectory's energy whenever the search jumps to an unrelated structure. A real change of electronic state at a given structure shows against its single point, and is then listed as a doubt."}, "known_errors": ["Where 17 saddles from the same search were set against experiments, mostly for small molecules on silicon and metals, r²SCAN+rVV10's energy from the gas was off by 0.38 eV on average (70% of their mean size), and too low in 16. Against seven measured activation energies of eliminations from silanes, halodisilanes and germanes in the gas, r²SCAN+rVV10 with zero-point terms was off by 0.18 eV on average (8%), and missed our mark on the changes between like reactions (0.28 eV off, or about 100% of their mean size). On those molecules ωB97M-V (7%) and CCSD(T) (5%) met our marks. The highest step of one atom's removal didn't predict the measured activation energies of eight whole etches of Si and SiO₂, and missed our mark. Three of those, all by halogens or their atoms, had a stage for which no path to a stable product was found, and the other five were off by 0.8 eV on average (about 80%).", "In a random 44 steps with a whole barrier, a harder search from another seed moved that by a mean 0.04 eV (3%), and lowered no highest saddle by over 0.05 eV, but in two it found only a barrier 0.3 or 0.5 eV (5 or 48%) higher. Of eight with a partial or stray path, it lowered one by 1.05 eV (75% of those barriers' mean). Of 11 with no barrier, it gave a saddle in one. ", "Energies are electronic ones, extrapolated to no smearing, with no zero-point, thermal or entropy terms and no spin–orbit coupling. They hold for this slab and coverage, and the slab's size wasn't varied for this case.", "Only this bond was searched, so the etchant may react more easily at another. "], "doubts": ["Some of these results are doubtful; see the notes after them."], "reacting_bonds": {"mechanism_searched": "A search for the cleavage of just this bond found no path from the whole etchant and surface. So this one asked only for one O–O bond's parting beside it, and the equation tells what followed.", "how_the_search_began": "end on", "bonds_to_break": ["O161–O162"], "pairs_that_the_search_drew_together": ["C113–O161"]}, "outcome": "One saddle was found on the path.", "values": [{"quantity": "barrier", "definition": "The energy of the saddle less that of the adsorbed complex. The path itself starts 0.04 eV above the latter, and no barrier between those two was calculated.", "eV": {"r²SCAN+rVV10": 1.44, "CCSD(T) on a cluster": null, "HSE06-D3(BJ)": 1.83, "rev-vdW-DF2": 1.32, "RPBE": 1.39, "ωB97M-V": 2.26}, "agreement": "The slab's 4 methods with dispersion span 0.94 eV, or 65% of r²SCAN+rVV10's value.", "zero_point_term_to_add_eV": {"r²SCAN+rVV10": -0.21}}, {"quantity": "saddle's energy from the gas"}, {"quantity": "reverse barrier", "definition": "The energy of the saddle less that of the path's end.", "eV": {"r²SCAN+rVV10": 4.37, "CCSD(T) on a cluster": null, "HSE06-D3(BJ)": 4.78, "rev-vdW-DF2": 4.12, "RPBE": 3.96, "ωB97M-V": 5.24}, "agreement": "The slab's 4 methods with dispersion span 1.12 eV, or 26% of r²SCAN+rVV10's value.", "zero_point_term_to_add_eV": {"r²SCAN+rVV10": -0.23}}, {"quantity": "largest rise", "definition": "Each method's own largest rise from one state to a later one, between the reactants and the products, among the states that it calculated. In r²SCAN+rVV10 it's from the adsorbed complex to the saddle.", "eV": {"r²SCAN+rVV10": 1.44, "CCSD(T) on a cluster": null, "HSE06-D3(BJ)": 1.83, "rev-vdW-DF2": 1.32, "RPBE": 1.47, "ωB97M-V": 2.26}, "agreement": "The slab's 4 methods with dispersion span 0.94 eV, or 65% of r²SCAN+rVV10's value.", "zero_point_term_to_add_eV": {"r²SCAN+rVV10": -0.21}}, {"quantity": "adsorption energy", "definition": "The energy of the adsorbed complex less that of the reactants apart. It's negative where the gas binds, before it reacts. Only places near the reacting sites were searched.", "eV": {"r²SCAN+rVV10": -0.23, "CCSD(T) on a cluster": -0.22, "HSE06-D3(BJ)": -0.18, "rev-vdW-DF2": -0.17, "RPBE": 0.08, "ωB97M-V": -0.22}, "agreement": "The slab's 4 methods with dispersion agree on the sign, and span 0.06 eV, or 26% of r²SCAN+rVV10's value. RPBE, without dispersion, has the opposite sign to r²SCAN+rVV10.", "zero_point_term_to_add_eV": {"r²SCAN+rVV10": 0.02}}, {"quantity": "reaction energy", "definition": "The energy of the path's end less that of the reactants apart. It's negative where the step releases energy. The product is the minimum in which this path ends, and may not be the lowest.", "eV": {"r²SCAN+rVV10": -3.16, "CCSD(T) on a cluster": -3.22, "HSE06-D3(BJ)": -3.13, "rev-vdW-DF2": -2.97, "RPBE": -2.49, "ωB97M-V": -3.2}, "agreement": "The slab's 4 methods with dispersion agree on the sign, and span 0.23 eV, or 7% of r²SCAN+rVV10's value. RPBE, without dispersion, has the same sign as r²SCAN+rVV10.", "zero_point_term_to_add_eV": {"r²SCAN+rVV10": 0.04}}], "notes": ["CCSD(T) on a cluster gave no energy for the saddle. A closed shell or a doublet on the cluster can't stand for the slab's spin."], "states": {"about": "All of these are r²SCAN+rVV10's, unless a key names another method. An atom's number is its place in the cell, and a bonded neighbour is any atom within about 1.3 times the sum of the covalent radii, which at a saddle can be a mere contact. Energies count from the surface before the step, with any arriving gas far away. An imaginary wavenumber is from DFT's curvature along a direction that the optimiser's model gave, so its size is a lower limit. Stiff vibrations are the harmonic ones above 1300 cm⁻¹, of the atoms around the reacting bonds alone. Atoms' moments are Hirshfeld's. A slab's gap and edges are those of the whole thin slab at its k-points, surface states and underside included, so they aren't the material's own. Those points omit Γ, so they can overstate even the slab's gap, and serve only to compare states. Where a molecule has no bound empty level, its LUMO is a state of its box. The dipole is the whole cell's, and is positive where its positive end is on top.", "in_order": [{"state": "the surface before the step", "is": "a minimum", "stiff_vibrations_per_cm": [3019, 3025, 3033], "bonded_neighbours_Å": {"C113": "H145 1.09, C98 1.54, C102 1.54, C116 1.62"}, "bader_charges_e": {"C113": 0.01}, "gap_eV": {"r²SCAN+rVV10": 4.38, "HSE06-D3(BJ)": 4.72}, "band_edges_from_the_vacuum_eV": {"r²SCAN+rVV10": {"highest_filled": -4.65, "lowest_empty": -0.27}, "HSE06-D3(BJ)": {"highest_filled": -5.1, "lowest_empty": -0.39}}, "dipole_e_Å": 0.0}, {"state": "the arriving gas", "is": "a molecule of H₂O₂", "lengths_Å": {"O161–O162": 1.45}, "stiff_vibrations_per_cm": [1335, 1441, 3755, 3759], "bonded_neighbours_Å": {"O161": "H163 0.97, O162 1.45", "O162": "H164 0.97, O161 1.45"}, "bader_charges_e": {"O161": -0.57, "O162": -0.57}, "homo_lumo_gap_eV": {"r²SCAN+rVV10": 5.96, "HSE06-D3(BJ)": 7.36}}, {"state": "the adsorbed complex", "is": "a minimum off the path, the lowest that was found with the gas whole, which may lie at another site", "energy_eV": -0.23, "lengths_Å": {"O161–O162": 1.45, "H164–H145": 1.98, "H164–H148": 2.14}, "stiff_vibrations_per_cm": [1342, 1447, 2990, 3017, 3020, 3692, 3757], "bonded_neighbours_Å": {"H145": "C113 1.10", "H148": "C116 1.10", "O161": "H163 0.97, O162 1.45", "O162": "H164 0.97, O161 1.45", "H164": "O162 0.97"}, "bader_charges_e": {"H145": -0.03, "H148": -0.04, "O161": -0.58, "O162": -0.58, "H164": 0.57, "sum over the atoms from the gas": -0.02}, "gap_eV": {"r²SCAN+rVV10": 3.78, "HSE06-D3(BJ)": 4.55}, "dipole_e_Å": -0.09}, {"state": "the path's start", "is": "a minimum", "energy_eV": -0.19, "lengths_Å": {"O161–O162": 1.45, "C113–O161": 4.69}}, {"state": "the saddle", "is": "a saddle", "energy_eV": 1.21, "lengths_Å": {"O161–O162": 2.05, "C113–O161": 3.97}, "imaginary_wavenumber_per_cm": 602, "stiff_vibrations_per_cm": [1303, 1571, 3049, 3072, 3546, 3801], "bonded_neighbours_Å": {"C113": "H145 1.09, C98 1.54, C102 1.54, C116 1.62", "O161": "H163 0.98, H160 1.16", "O162": "H164 0.97"}, "bader_charges_e": {"C113": 0.01, "O161": -0.91, "O162": -0.81, "sum over the atoms from the gas": -0.55}, "moments_muB": {"cell": 0.0, "O162": 0.52, "C128": -0.21, "O161": -0.12}, "gap_eV": {"r²SCAN+rVV10": 1.42, "HSE06-D3(BJ)": 2.36}, "dipole_e_Å": -0.66, "other_bonds_since_the_reactants": "H160–O161 formed"}, {"state": "the path's end", "is": "a minimum", "energy_eV": -3.16, "lengths_Å": {"O161–O162": 2.8, "C113–O161": 3.54}, "stiff_vibrations_per_cm": [1327, 1647, 3029, 3098, 3620, 3719, 3879], "bonded_neighbours_Å": {"C113": "H145 1.09, C102 1.54, C98 1.54, C116 1.62", "O161": "H160 0.97, C128 1.43", "O162": "H164 0.96, H163 0.97"}, "bader_charges_e": {"C113": 0.01, "O161": -1.15, "O162": -1.19, "sum over the atoms from the gas": -1.17}, "gap_eV": {"r²SCAN+rVV10": 4.37, "HSE06-D3(BJ)": 4.71}, "dipole_e_Å": -0.1, "other_bonds_since_the_reactants": "C128–O161, H160–O161 and O162–H163 formed, and C128–H160 and O161–H163 parted"}]}, "structures": {"about": "Positions in Å of the reacting groups and the atoms that hold them, with the vacuum along +z. The minima and saddles are r²SCAN+rVV10's. The slab is periodic in its plane, so two bonded atoms may be printed a cell apart.", "the path's start": "C98 6.29 8.74 12.31; C102 8.80 8.74 12.31; C113 7.55 8.38 13.12; C116 7.55 6.75 13.10; C128 5.03 6.75 13.10; H145 7.55 8.79 14.13; H160 5.02 6.32 14.11; O161 6.42 5.03 16.20; O162 6.79 3.67 16.56; H163 6.18 4.90 15.27; H164 6.06 3.44 17.15", "the saddle": "C98 6.29 8.75 12.31; C102 8.80 8.74 12.31; C113 7.55 8.38 13.12; C116 7.55 6.76 13.10; C128 5.03 6.78 13.02; H145 7.54 8.79 14.13; H160 5.04 6.31 14.23; O161 5.33 5.90 15.28; O162 6.22 4.65 16.64; H163 5.97 5.17 15.13; H164 5.37 4.41 17.02", "the path's end": "C98 6.29 8.74 12.31; C102 8.80 8.74 12.31; C113 7.55 8.38 13.12; C116 7.55 6.75 13.10; C128 5.03 6.77 13.11; H145 7.55 8.79 14.13; H160 4.82 5.35 14.41; O161 5.01 6.29 14.45; O162 6.92 5.39 16.29; H163 6.32 5.94 15.76; H164 6.76 5.65 17.20"}, "notes_on_the_results": {"doubts": ["By the path's end, C128–H160 and O161–H163 parted too. The search didn't ask for that, and the energies include it.", "The single point of the saddle, whose energy is the one used, lies 0.07 eV below the run that made its structure, so the two are probably in different electronic states."]}, "run_times": ["search for the step's paths with the learned potential PET-MAD and D3(BJ), 2 runs (164 atoms): 3,449 to 8,367 s each on 16 vCPUs (AMD EPYC, Intel Xeon).", "starts for a second search with the learned potential PET-MAD and D3(BJ), 2 runs (164 atoms): 269 to 493 s each on 8 vCPUs (Intel Xeon).", "searches for saddles and their ends with a learned potential, and not DFT, 2 runs (164 atoms): 271 to 460 s each on one shared H100.", "search for the lowest product with the learned potential PET-MAD and D3(BJ) (164 atoms): 353 s on 16 vCPUs (Intel Xeon).", "r²SCAN+rVV10 relaxation, with the learned potential PET-MAD choosing the steps, 5 runs (160 to 164 atoms): 50 to 267 s each on 16 vCPUs (Intel Xeon).", "r²SCAN+rVV10 single point, with a search for lower electronic states, 8 runs (160 to 164 atoms): 73 to 332 s each on 16 vCPUs (AMD EPYC, Intel Xeon).", "r²SCAN+rVV10 relaxation of a molecule in the DFT code, with the learned potential PET-MAD choosing the steps (4 atoms): 34 s on 8 vCPUs (Intel Xeon).", "r²SCAN+rVV10 single point of a molecule in the DFT code, with a search for lower electronic states (4 atoms): 22 s on 8 vCPUs (AMD EPYC).", "r²SCAN+rVV10 search for saddles and their ends in the DFT code, with the learned potential PET-MAD choosing the steps, 2 runs (164 atoms): 1,912 to 22,236 s each on 16 vCPUs (AMD EPYC, Intel Xeon).", "rev-vdW-DF2 single point of a molecule in the DFT code, with a search for lower electronic states (4 atoms): 14 s on 8 vCPUs (AMD EPYC).", "RPBE single point of a molecule in the DFT code, with a search for lower electronic states (4 atoms): 11 s on 8 vCPUs (AMD EPYC).", "HSE06-D3(BJ) single point of a molecule in the DFT code, with a search for lower electronic states (4 atoms): 21 s on 8 vCPUs (AMD EPYC).", "ωB97M-V single point of a molecule in the DFT code, with a search for lower electronic states (4 atoms): 61 s on 8 vCPUs (AMD EPYC).", "rev-vdW-DF2 single point, with a search for lower electronic states (160 atoms): 63 s on 16 vCPUs (AMD EPYC).", "RPBE single point, with a search for lower electronic states (160 atoms): 136 s on 16 vCPUs (Intel Xeon).", "HSE06-D3(BJ) single point, with a search for lower electronic states (160 atoms): 21 s on one H100.", "ωB97M-V single point, with a search for lower electronic states (160 atoms): 46 s on one H100.", "rev-vdW-DF2 single points on 3 structures in the DFT code, with a search for lower electronic states (164 atoms): 429 s on 16 vCPUs (AMD EPYC 9755).", "RPBE single points on 3 structures in the DFT code, with a search for lower electronic states (164 atoms): 361 s on 16 vCPUs (AMD EPYC 9755).", "HSE06-D3(BJ) single points on 3 structures in the DFT code, with a search for lower electronic states (164 atoms): 57 s on one H100.", "ωB97M-V single points on 3 structures in the DFT code, with a search for lower electronic states (164 atoms): 135 s on one H100.", "r²SCAN+rVV10 force constants by finite differences in the DFT code, 4 runs (160 to 164 atoms): 669 to 2,026 s each on 16 vCPUs (Intel Xeon 6975P-C, Intel Xeon Platinum 8488C).", "r²SCAN+rVV10 force constants by finite differences in the DFT code (4 atoms): 80 s on 8 vCPUs (AMD EPYC).", "single points of a molecule or a capped cluster in HSE06-D3(BJ), ωB97M-V, r²SCAN+rVV10, in a triple-zeta basis, in the DFT code, 4 runs (4 to 29 atoms): 7 to 32 s each on 8 vCPUs (AMD EPYC, AMD EPYC 9755).", "CCSD(T) of a molecule or a capped cluster in a triple-zeta basis, with MP2 in a quadruple-zeta one, in the DFT code (25 atoms): 278 s on 16 vCPUs (AMD EPYC 9755).", "CCSD(T) of a molecule or a capped cluster in a triple-zeta basis, with MP2 in a quadruple-zeta one, in the DFT code (4 atoms): 7 s on 8 vCPUs (AMD EPYC).", "CCSD(T) of a molecule or a capped cluster in a triple-zeta basis, with MP2 in a quadruple-zeta one, in the DFT code, 2 runs (29 atoms): 198 to 302 s each on 32 vCPUs (Intel Xeon 6975P-C).", "search for open lines to the bond with the learned potential PET-MAD and D3(BJ) (164 atoms): 1,677 s on 16 vCPUs (AMD EPYC)."]}